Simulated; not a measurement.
{"formula": "CdSO4", "space_group": "Cmcm", "property": "lattice thermal conductivity", "of": {"temperature_K": 300}, "method": {"name": "the phonons' Boltzmann equation with three-phonon, four-phonon and isotope scattering, and wave-like tunnelling between branches, on forces from r²SCAN", "program": "The DFT code, and phono3py 4.13, with our own scripts for the force constants, the four-phonon rates and the isotopes' scattering", "known_error": "In our test of r²SCAN near 300 K on 44 crystals that are bonded in three dimensions, it lay typically 13% above single crystals' measured values and 50% above polycrystals', and one in ten was off by a factor of 2. Our first tests had four-phonon rates from the quartic constants alone. With this record's method, on r²SCAN's or r²SCAN+rVV10's forces from the DFT code, 68 crystals' conductivities near 300 K lay a median of 12% above their measured values, and missed them by a factor of 1.3 on average. Most of those have no molecular ion."}, "notes": ["The crystal is taken as perfectly ordered, and any mixing of its elements on one kind of site, as in a solid solution, would usually lower the conductivity, and greatly if their masses differ widely.", "The conductivity is a mean over directions, for the perfect lattice as it is at 0 K, whether or not that survives to this temperature.", "The force constants were fitted to the forces in 118 randomly displaced supercells, with Born charges found by perturbation theory with r²SCAN.", "The strongest bonds set the cubic forces' share, which says little of a loosely held atom.", "The carriers' medians are weighted by the heat that each mode carries, and that of the free path needn't be the product of the other two. These medians follow whichever modes still carry the heat, so more scattering can raise them.", "The carriers' speed along a direction is only its part that way, and the figures that name no direction are of the mean.", "Branches are counted from the lowest at each wavevector.", "The phonons' mesh has 630 wavevectors, and a listed mode's share of the heat is that of all its equivalent wavevectors together. The modes nearest Γ also stand for the longer waves that the mesh misses, so their shares, and those of the lowest frequencies, depend on the mesh.", "Tunnelling between branches is in the conductivity, and is left out of the shares of the heat and of the medians.", "An element's sites are numbered in the order in which the structure lists them.", "Wavevectors q are in the reciprocal axes of the conventional cell. After ≡ comes the shortest equivalent one.", "The remaining notes are on the crystal's structure and ground state.", "The gap in r²SCAN is typically 20 to 30% too narrow, by our tests."], "values": {"conductivity_W_per_m_K": 2.6, "conductivity_by_axis_W_per_m_K": {"a": 3.7, "b": 1.6, "c": 2.6}, "isotopically_pure_conductivity_W_per_m_K": 2.7, "conductivity_in_100_nm_grains_W_per_m_K": 2.2, "conductivity_by_axis_within_one_100_nm_grain_W_per_m_K": {"a": 3.2, "b": 1.4, "c": 2.1}, "frequency_below_which_heat_is_carried_in_100_nm_grains_cm-1": {"50%": 64, "90%": 190}, "percent_of_heat_by_the_lowest_three_branches_in_100_nm_grains": 56, "lattice_thermal_diffusivity_mm2_per_s": 1.2, "isochoric_heat_capacity_MJ_per_m3_K": 2.11, "heat_carriers": {"median_free_path_nm": 8.0, "median_speed_km_per_s": 2.3, "median_lifetime_ps": 3.8, "percent_of_heat_capacity_that_carries_half_the_heat": 2.4}, "heat_carriers_along_the_best_direction": {"median_speed_km_per_s": 2.0, "median_lifetime_ps": 3.2, "percent_of_heat_capacity_that_carries_half_the_heat": 1.7}, "heat_carriers_along_the_worst_direction": {"median_speed_km_per_s": 1.7, "median_lifetime_ps": 5.5, "percent_of_heat_capacity_that_carries_half_the_heat": 0.53}, "frequency_below_which_heat_is_carried_cm-1": {"50%": 56, "90%": 175}, "percent_of_heat_by_frequency_cm-1": {"0 to 25": 13, "25 to 50": 31, "50 to 75": 21, "75 to 100": 11, "100 to 125": 8, "125 to 150": 4, "150 to 175": 2, "175 to 200": 3, "200 to 225": 2, "225 to 250": 1, "over 250": 5}, "percent_of_heat_by_branch": {"1": 20, "2": 23, "3": 20, "4": 6, "5": 7, "6": 5, "7 to 36": 20}, "modes_that_carry_the_most_heat": [{"branch": 3, "at": "q = (0, 0, 1/7)", "equivalent_wavevectors": 2, "frequency_cm-1": 31, "speed_km_per_s": 4.6, "lifetime_ps": 24, "percent_of_heat": 3.0}, {"branch": 1, "at": "q = (0, 0, 1/7)", "equivalent_wavevectors": 2, "frequency_cm-1": 19, "speed_km_per_s": 2.8, "lifetime_ps": 44, "percent_of_heat": 2.1}, {"branch": 3, "at": "q = (1/9, 0, 0)", "equivalent_wavevectors": 2, "frequency_cm-1": 40, "speed_km_per_s": 5.5, "lifetime_ps": 11, "percent_of_heat": 2.0}, {"branch": 2, "at": "q = (1/9, 1/5, 1/7)", "equivalent_wavevectors": 8, "frequency_cm-1": 32, "speed_km_per_s": 2.5, "lifetime_ps": 15, "percent_of_heat": 1.9}, {"branch": 3, "at": "q = (1/9, 1/5, 0)", "equivalent_wavevectors": 4, "frequency_cm-1": 49, "speed_km_per_s": 5.0, "lifetime_ps": 6.3, "percent_of_heat": 1.9}, {"branch": 3, "at": "q = (0, 1/5, 0)", "equivalent_wavevectors": 2, "frequency_cm-1": 32, "speed_km_per_s": 4.0, "lifetime_ps": 14, "percent_of_heat": 1.7}, {"branch": 1, "at": "q = (1/9, 0, 0)", "equivalent_wavevectors": 2, "frequency_cm-1": 14, "speed_km_per_s": 2.0, "lifetime_ps": 64, "percent_of_heat": 1.7}, {"branch": 1, "at": "q = (1/9, 0, 1/7)", "equivalent_wavevectors": 4, "frequency_cm-1": 23, "speed_km_per_s": 2.4, "lifetime_ps": 26, "percent_of_heat": 1.6}], "heat_capacity_weighted_anharmonic_linewidth_percent_of_frequency": 3.8, "cubic_forces_at_classical_thermal_displacements_percent_of_harmonic": 12, "four_phonon_percent_of_heat_carrying_phonons_scattering": 9, "tunnelling_percent_of_conductivity": 11}, "structure": {"cell": {"a": 5.346, "b": 8.223, "c": 7.178}, "sites": [["Cd", "4a", 0, 0, 0], ["S", "4c", 0, 0.36, 0.25], ["O", "8f", 0, 0.2644, 0.0783], ["O", "8g", 0.2274, 0.4673, 0.25]], "relaxed_in": "r²SCAN", "starting_structure": "a calculated one from the Materials Project"}, "ground_state": {"method": "r²SCAN", "program": "dft", "energy_above_hull_meV_per_atom": 0, "magnetic_order": "none"}, "notes_on_the_results": {"notes": ["The isotopes' scattering is by Tamura's formula, with each atom's density of modes from our own sum over 27,777 wavevectors, in place of phono3py's widths.", "The four-phonon rates are our own sum of the golden rule. Beside the quartic constants, their amplitude has the cubic ones in second order, which cancel much of the quartic term where stiff bonds swing.", "Resonances, which the three-phonon rates already count, are subtracted from the four-phonon ones, and a rate that then falls below zero is set to zero.", "The conductivity would be 9% higher without four-phonon scattering, and 2% lower in the relaxation-time approximation.", "Our own correction for the longest sound waves, which phono3py's mesh samples poorly, gives 10% of the conductivity.", "The grains' walls are taken to scatter every phonon. The conductivity in grains includes 0.29 W/(m K) of tunnelling, which was calculated again with the walls' scattering added to the modes' widths. The values by axis within one grain include tunnelling.", "Tunnelling isn't calculated again for the mean values without four-phonon scattering and with one isotope of each element, but is held at 0.29 W/(m K).", "By the fitted force constants, the lowest optical mode at Γ is 45 cm⁻¹, with 84% of its kinetic energy on O (45% on O1 and 38% on O2) and 12% on Cd; and the lowest mode of the waves that double the cell, at the zone-boundary point q = (1, 0, 0) ≡ (0, 1, 0), is 34 cm⁻¹, moving the atoms mostly along a, with 67% of its kinetic energy on Cd and 27% on O (26% on O2). Under 40 cm⁻¹ the fit can be off by tens of cm⁻¹, and can hide a weak instability. A mode can be low because its atoms are heavy, so these shares needn't show which atom is held most loosely.", "A separate calculation of its harmonic spectrum, by frozen waves, found no imaginary mode at its own wavevectors."]}, "run_times": {"this_property": ["Drawing of randomly displaced supercells: 2 s on 4 vCPUs (AMD EPYC).", "r²SCAN single point, 84 runs: from 11 s (36 atoms, 6 k-points) to 22 s (48 atoms, 2×2×2 k-mesh) on 4 vCPUs (AMD EPYC), summing to 25 min.", "r²SCAN single point, 38 runs (60 atoms): from 6 s (6 k-points) to 11 s (2×2×2 k-mesh) on 16 vCPUs (AMD EPYC), summing to 5.1 min.", "r²SCAN DFPT permittivity and Born charges with their ground state (12 atoms, 60 k-points, further k-points of its own for the field's response): 10 s on 16 vCPUs (AMD EPYC).", "phono3py and our own script, phonon Boltzmann transport with three-phonon scattering and randomly sampled four-phonon processes, after a fit of force constants to given forces (12 atoms, 630 three-phonon q-points): 11 min on 16 vCPUs (AMD EPYC).", "Together these used 6.1 vCPU-hours."]}}